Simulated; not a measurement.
{"formula": "InSe3", "space_group": "P1", "property": "point defect", "of": {"defect": "interstitial H"}, "method": {"name": "HSE06 supercell at one k-point, with the atoms held where r²SCAN+rVV10 left them after a search in PBEsol, and corrected for its size", "program": "VASP 6.6.1, with our DFT code for the band gap and the permittivities, and pydefect 0.10.1 for the correction", "known_error": "Hydrogen's levels were 0.09 eV from measured ones on average in eight semiconductors."}, "notes": ["Charges from +1 to −1 were calculated, in a supercell of 48 atoms whose images lie 10.9 Å apart. There, at one mean-value k-point, away from Γ, VASP relaxed twelve defect structures with PBEsol, and then, with r²SCAN+rVV10, the best at each charge that the defect held. A relaxation stops, often at its first step in the second functional, once it is predicted to gain under 4 meV more in the first or 8 meV in the second, and that gain is counted. One that runs out of steps may have up to 50 meV left. The size correction (after Kumagai and Oba) uses a static permittivity of 8.7 to 19.7 by axis.", "Only its likeliest places were calculated, so a lower one may have been missed. Only the nearest neighbours are listed, so longer bonds may be left out."], "caution": "The crystal's structure or ground state is in some doubt; see the notes after the results.", "structure": {"cell": {"a": 4.102, "b": 7.622, "c": 8.078, "alpha": 67.22, "beta": 84, "gamma": 81}, "sites": [["In", "1a", 0, 0, 0], ["In", "1a", 0.4339, 0.4613, 0.7293], ["Se", "1a", 0.2597, 0.8247, 0.5396], ["Se", "1a", 0.4144, 0.5359, 0.2465], ["Se", "1a", 0.4706, 0.2672, 0.5252], ["Se", "1a", 0.5559, 0.9015, 0.8641], ["Se", "1a", 0.9059, 0.3609, 0.9621], ["Se", "1a", 0.9793, 0.7258, 0.347]], "relaxed_in": "r²SCAN+rVV10", "starting_structure": "a calculated one from the Alexandria database"}, "values": {"host_band_gap_eV": 1.4, "stable_charges": [1, -1], "further_charges_may_be_stable": true, "transition_levels": [{"charges": "+1/-1", "above_valence_band_eV": 1.22, "below_conduction_band_eV": 0.18}]}, "ground_state": {"method": "r²SCAN+rVV10", "program": "our DFT code", "energy_above_hull_meV_per_atom": 85, "magnetic_order": "none"}, "notes_on_the_results": {"notes": ["VASP then ran HSE06 on four of the defect's structures and on the perfect cell, with the atoms held. Those are the states that were stable in r²SCAN or might become so, and the hybrid hasn't tested any other charge. The valence-band top is the perfect cell's highest level, moved by r²SCAN's step from its k-point to the true top, and the gap of 1.4 eV is HSE06's by our DFT code.", "As the Fermi level rises through the gap, the defect's charge goes from +1 to −1. (+1/−1) lies 1.22 eV above the valence-band top and 0.18 eV below the conduction-band bottom. It takes more than one electron at once, but there the charge 0 lies 0.08 eV higher, so near that a negative U isn't shown.", "Counting from the valence-band top, the study from r²SCAN+rVV10's energies, in the same gap, has (+1/−1) at 1.09 eV.", "At a charge of +1, it has 1 Se at 1.54 Å. At a charge of −1, it has 2 In at 1.91 to 2.19 Å.", "The remaining notes are on the crystal's structure and ground state.", "Another structure of this formula, one from Alexandria in space group P1 too but with its atoms arranged differently, lies 22 meV per atom below the crystal.", "At its size, the gap in r²SCAN+rVV10 is typically 20 to 40% too narrow, by our tests, and can be under half the real one."]}, "run_times": {"this_property": ["Our DFT code, r²SCAN single point (8 atoms, 48 k-points): 16 s on 4 vCPUs (AMD EPYC).", "Our DFT code, r²SCAN single point (8 atoms, 180 k-points): 14 s on 16 vCPUs (AMD EPYC).", "Our DFT code, r²SCAN single point with band energies (8 atoms, 96 k-points, bands at 298 k-points): 22 s on 16 vCPUs (AMD EPYC).", "Our DFT code, r²SCAN single point with band energies (8 atoms, 96 k-points, bands at 22 k-points): 32 s on 4 vCPUs (AMD EPYC).", "Our DFT code, HSE06 single point with band energies (8 atoms, 72 k-points, bands at 5 k-points): 6.3 min on 16 vCPUs (Intel Xeon).", "Our DFT code, r²SCAN single point with band energies (8 atoms, 96 k-points, bands at 4 k-points): 28 s on 4 vCPUs (Intel Xeon).", "Our DFT code, r²SCAN DFPT Γ-point phonons, permittivity and Born charges with their ground state (8 atoms, 96 k-points, further k-points of its own for the field's response): 4.1 min on 16 vCPUs (Intel Xeon).", "pydefect, finite-size charge corrections, 23 runs: 2 to 4 s each on 4 vCPUs, summing to 56 s.", "Its runs, timed or not, include those on the perfect crystal, and the semilocal search for the defect's structures."]}}